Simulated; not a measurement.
{"formula": "RhTe5", "space_group": "Cmmm", "property": "optical response and colour of a metal", "method": {"name": "r²SCAN+rVV10", "program": "dft", "known_error": "In our tests on 21 metals, its reflectance near 633 nm missed the measured one by 4 percentage points in the median, but by 19 to 28 in copper, TiN and AuAl₂, and in an earlier test by 38 in VN."}, "notes": ["The spectrum is that of independent particles, without local fields or spin–orbit coupling. The free electrons' damping isn't calculated, but taken as 0.1 eV. The transitions between bands are smeared by 0.1 eV, and their lifetimes, which would smooth peaks and dips, are left out.", "A reflectance is a flat surface's at normal incidence, and the colour is that of its mirror reflection in daylight. They and ε are means over polarisations. The film is free-standing and has that mean ε, and the sunlight is AM1.5G. The sphere is far smaller than the wavelength, and a value for a range is a mean over photon energy.", "The lowest plasmon is taken as the first energy at which ε₁ rises through zero with an ε₂ under 2, or under 5 if that zero is sharp. The strongest peak of energy loss can lie far higher."], "caution": "Some of these results are doubtful; see the notes after them.", "values": {"unscreened_plasma_energy_of_free_electrons_eV": 5.33, "least_unscreened_plasma_energy_over_polarisations_eV": 1.69, "polarisation_of_plasmon_and_onset": "along c", "lowest_plasmon_eV": 5.6, "interband_onset_eV": null, "reflectance_percent": {"450 nm": 66, "550 nm": 70, "633 nm": 70, "650 nm": 70}, "permittivity_at_633_nm": {"ε1": -13, "ε2": 20}, "interband_ε2": {"0.5 eV": 31, "0.75 eV": 71, "1 eV": 49, "1.25 eV": 51, "1.5 eV": 31, "2 eV": 20, "3 eV": 8.3, "5 eV": 3.7}, "plasmonic_quality_−ε1/ε2_at_633_nm": 0.64, "colour_CIELAB": {"L*": 87, "a*": -2, "b*": 3, "C*": 3}, "sunlight_absorbed_by_an_opaque_piece_percent": 28, "daylight_through_a_10_nm_film_percent": 22, "width_of_hyperbolic_range_eV": 0.42, "absorption_of_a_small_sphere_in_water_um2_per_um3": {"400 to 700 nm": 16, "700 to 1350 nm": 2.7}, "mean_interband_ε2_from_800_to_2500_nm": 49}, "structure": {"cell": {"a": 4.037, "b": 14.659, "c": 5.876}, "sites": [["Rh", "2a", 0, 0, 0], ["Te", "2d", 0, 0, 0.5], ["Te", "4i", 0, 0.3813, 0], ["Te", "4j", 0, 0.3462, 0.5]], "relaxed_in": "r²SCAN+rVV10", "starting_structure": "a calculated one from the Alexandria database"}, "ground_state": {"method": "r²SCAN+rVV10", "program": "dft", "energy_above_hull_meV_per_atom": 135, "magnetic_order": "none"}, "notes_on_the_results": {"notes": ["The free electrons' plasma energy is 5.33 eV (1.7 along a, 1.7 along b and 8.9 along c). The plasmon is given for light polarised along c, where the crystal conducts best. With the transitions between bands, the lowest plasmon lies at 5.60 eV, where that polarisation's ε₁ rises through zero and ε₂, with the free electrons' part, is 2.0. By axis, the lowest plasmons are: none under 8 eV (a zero at 0.16 eV is too damped) along a, none under 8 eV (a zero at 0.17 eV is too damped) along b and 5.60 eV along c.", "Up to 8 eV, the mean ε₂ of the transitions between bands has local peaks of 73 at 0.8 eV and 5.0 at 6.3 eV. For light polarised along c, the ε₂ of the transitions between bands is already over 1 at 0.3 eV, the lowest energy that is looked at, so no onset is given. A clear window, in which it stays under 1 just above the plasmon, is looked for only where the plasmon lies under 5 eV.", "At 633 nm, by axis, ε is −2.9 + 22i along a, −18 + 27i along b and −18 + 12i along c. Depending on the polarisation, it reflects 58% along a, 73% along b and 78% along c, a contrast of 21 points by the unrounded values.", "Between 0.5 and 5 eV, a small sphere of it in water absorbs with its most prominent peak at 4.98 eV, where its cross-section for each volume is 120 μm² per μm³ and ε is −2.6 + 2.4i for the polarisation that absorbs most. The sphere's plasmon needs ε₁ near −3.5 and a small ε₂.", "From 0.3 eV, the lowest energy that is looked at, to 0.72 eV the crystal is hyperbolic: ε₁ is negative for one polarisation and positive for another, and in both larger in size than ε₂. The loss matters least at 0.52 eV, where ε is 78 + 36i along a, 70 + 26i along b and −282 + 90i along c. Its upper end is set by the positive ε₁, and just beyond it ε is 74 + 76i along b.", "Local fields would change ε most for light polarised perpendicular to its layers. Its free electrons move almost only along one direction. Such a metal often opens a gap by a Peierls distortion, which needs a larger cell or less symmetry than the relaxation allows."]}, "run_times": {"this_property": ["r²SCAN+rVV10 single point with independent-particle optics (6 atoms, 360 k-points, 180-point k-mesh for the optics, 103 bands, k·p interpolation between the k-points): 2.2 min on 4 vCPUs (Intel Xeon)."]}}